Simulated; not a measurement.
{"formula": "HoTeI", "space_group": "Pmmn", "property": "band gap", "method": {"name": "HSE06, without phonons or spin–orbit coupling, but for the values that name the coupling", "program": "our DFT code", "known_error": "In our tests on six semiconductors with 4f electrons in the core, HSE06's gap was narrower than the measured one, mostly an edge of absorption, by 0.35 eV on average and by up to 0.6."}, "notes": ["Real 4f levels can lie within the gap, and absorb light below it.", "Coordinates of k are in the reciprocal axes of the conventional cell.", "The remaining notes are on the crystal's structure and ground state.", "Ho is calculated as trivalent, with its 4f electrons held in the core, so their moment and levels are left out. Its PAW file is pslibrary's, regenerated with an added f projector that was set by agreement with VASP.", "The ground state's values with spin–orbit coupling are our DFT code's without it, plus the changes that VASP finds in r²SCAN, since our DFT code can't add it with our PAW files that hold 4f electrons in the core."], "caution": "The crystal's structure or ground state is in some doubt; see the notes after the results.", "values": {"band_gap_eV": 1.98, "gap_type": "indirect, but nearly direct", "valence_top_at": "Γ", "conduction_bottom_at": "zone-boundary point k = (0.5, 0, 0)", "least_direct_gap_eV": 2.01, "least_direct_gap_at": "Γ", "band_gap_with_spin_orbit_eV": 1.73, "least_direct_gap_with_spin_orbit_eV": 1.76}, "structure": {"origin_choice": 2, "cell": {"a": 4.289, "b": 6.056, "c": 8.628}, "sites": [["Ho", "2a", 0.25, 0.25, 0.1337], ["Te", "2b", 0.25, 0.75, 0.1185], ["I", "2b", 0.25, 0.75, 0.6211]], "relaxed_in": "r²SCAN+rVV10", "starting_structure": "a calculated one, made by putting other elements into a structure from the Materials Project or the Crystallography Open Database and relaxing it with the learned potential PET-OMat"}, "ground_state": {"method": "r²SCAN+rVV10", "program": "our DFT code", "energy_above_hull_meV_per_atom": 4, "band_gap_eV": 1.63, "band_gap_with_spin_orbit_eV": 1.38, "magnetic_order_without_4f_moments": "none"}, "notes_on_the_results": {"notes": ["The gap with spin–orbit coupling is HSE06's, less the 0.25 eV that the coupling takes from the gap in VASP's r²SCAN on this structure. That is only an estimate, and may be too wide, since VASP's band edges weren't searched for. The least direct gap with it is estimated in the same way. The coupling can't be added in our DFT code, since our PAW files with 4f electrons in the core are only scalar-relativistic.", "The remaining notes are on the crystal's structure and ground state.", "The crystal's relaxation moved far from the starting structure.", "The ground state's band edges weren't searched for again with spin–orbit coupling, so its gap with that may be too wide."]}, "run_times": {"this_property": ["Our DFT code, HSE06 single point with band energies (6 atoms, 54 k-points, bands at 3 k-points): 84 s on 16 vCPUs (Intel Xeon)."]}}